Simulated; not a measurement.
{"formula": "Hf3ZnAl3", "space_group": "C2/m", "property": "electric field gradients and quadrupole couplings", "method": {"name": "r²SCAN", "program": "dft", "known_error": "In our tests on 74 crystals, 83 quadrupole couplings of various elements lay typically 10% from the measured ones, and within 25% four times in five, though small ones can be far off."}, "notes": ["The gradients are for atoms at rest. Vzz is the tensor's principal value of largest size. A coupling is the size of eQVzz/h, for the isotope's tabulated quadrupole moment Q (Stone, IAEA, INDC(NDS)-0833, 2021). A site's number counts its element's sites in the structure's order.", "Spin–orbit coupling is left out, which can move the gradients at and beside Hf. In our tests it moved some heavy elements' by next to nothing, and Bi's in Bi₂Se₃ by over half."], "caution": "Some of these results are doubtful; see the notes after them.", "structure": {"cell": {"a": 10.794, "b": 3.32, "c": 14.798, "beta": 107.41}, "sites": [["Hf", "4i", 0.0108, 0, 0.1313], ["Hf", "4i", 0.1333, 0, 0.4266], ["Hf", "4i", 0.2543, 0, 0.7293], ["Zn", "4i", 0.2922, 0, 0.1312], ["Al", "4i", 0.3621, 0, 0.9741], ["Al", "4i", 0.3981, 0, 0.4243], ["Al", "4i", 0.4818, 0, 0.2785]], "relaxed_in": "r²SCAN", "starting_structure": "a calculated one from the Alexandria database"}, "values": {"sites": {"Hf1": {"Vzz_1e21_V_per_m2": -20.2, "asymmetry": 0.17, "isotope": "177Hf", "quadrupole_coupling_size_MHz": 1645, "highest_NQR_line_MHz": 351}, "Hf2": {"Vzz_1e21_V_per_m2": -19.3, "asymmetry": 0.5, "isotope": "177Hf", "quadrupole_coupling_size_MHz": 1569, "highest_NQR_line_MHz": 328}, "Hf3": {"Vzz_1e21_V_per_m2": -19.0, "asymmetry": 0.72, "isotope": "177Hf", "quadrupole_coupling_size_MHz": 1550, "highest_NQR_line_MHz": 314}, "Zn": {"Vzz_1e21_V_per_m2": -4.75, "asymmetry": 0.34, "isotope": "67Zn", "quadrupole_coupling_size_MHz": 14.0, "highest_NQR_line_MHz": 4.11}, "Al1": {"Vzz_1e21_V_per_m2": -1.86, "asymmetry": 0.42, "Vzz_axis": "at 57° to its shortest bond (to Zn)", "isotope": "27Al", "quadrupole_coupling_size_MHz": 6.59, "highest_NQR_line_MHz": 1.91}, "Al2": {"Vzz_1e21_V_per_m2": 2.19, "asymmetry": 0.27, "Vzz_axis": "along b", "isotope": "27Al", "quadrupole_coupling_size_MHz": 7.75, "highest_NQR_line_MHz": 2.29}, "Al3": {"Vzz_1e21_V_per_m2": 2.14, "asymmetry": 0.06, "Vzz_axis": "along b", "isotope": "27Al", "quadrupole_coupling_size_MHz": 7.58, "highest_NQR_line_MHz": 2.27}}}, "ground_state": {"method": "r²SCAN", "program": "dft", "energy_above_hull_meV_per_atom": 73, "magnetic_order": "none"}, "notes_on_the_results": {"notes": ["By Löwdin's projections, Al1's p orbital along the axis of Vzz holds 1.00 electrons, and the two across it 0.80 each on average; Al2's p orbital along the axis of Vzz holds 0.75 electrons, and the two across it 0.84 each on average; Al3's p orbital along the axis of Vzz holds 0.78 electrons, and the two across it 0.89 each on average. These counts move charge from anions to cations, so they compare only between sites with like neighbours, and to about 0.03 electron. In our tests an imbalance of under 0.2 electron followed the gradient poorly.", "At Hf1, Hf2, Hf3 and Zn, a coarser mesh of k-points may change the gradient by up to a quarter, or by 0.04 × 10²¹ V/m² where it is small."]}, "run_times": {"this_property": ["r²SCAN single point with electric field gradients, 2 runs (14 atoms): 30 s (405 k-points) and 58 s (900 k-points) on 16 vCPUs (Intel Xeon).", "r²SCAN single point (14 atoms, 405 k-points): 18 s on 16 vCPUs (AMD EPYC).", "Together these used 28 vCPU-minutes."]}}